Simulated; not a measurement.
{"series": "Os adatoms on faces of Ir", "what_changes": "the face", "about": "These values are gathered from the members' own records, and the series may have further members that aren't given here. A pair of members is compared in the methods that have both. The methods disagree on it if two put it in opposite orders, each by more than any stated margin, and it's otherwise too close to tell if one is within that margin. Signs are counted likewise. A percentage is null where the mean size is within the margin. Agreement between methods doesn't show that they're right.", "quantities": [{"quantity": "barrier for hopping, in the easiest direction, in eV", "methods_and_checks": ["Plane-wave PAW in the DFT code. Sites and paths were searched on a learned potential that was corrected to each member's first method, and were converged in every semilocal one, while any hybrid's values are single points. A barrier for hopping is the highest saddle on the lowest route that was found from the adatom's lowest site to a copy of it, less that site's energy. On flat faces, mostly of metals, r²SCAN+rVV10's barriers have a median error of 26% against 87 measurements, which misses our mark of 20%."], "members": [{"member": "Ir(100)", "r²SCAN+rVV10": 1.428, "PBEsol": 1.437, "RPBE": 1.291}, {"member": "Ir(110)", "note": "Its own record lists a doubt.", "PBEsol": 1.126, "r²SCAN+rVV10": 1.134, "RPBE": 1.006}, {"member": "Ir(111)", "note": "Its own record lists a doubt.", "r²SCAN+rVV10": 0.396, "PBEsol": 0.58, "RPBE": 0.479}], "agreement": {"margin": 0.02, "all methods": {"on_each_member's_sign": {"agree": 3, "disagree": 0}, "on_each_pair's_order": {"agree": 3, "disagree": 0}}, "PBEsol against r²SCAN+rVV10": {"on_each_member's_sign": {"agree": 3, "disagree": 0}, "on_each_pair's_order": {"agree": 3, "disagree": 0}, "mean_difference": 0.0617, "mean_absolute_difference_as_percent_of_the_mean_size": 6.8, "mean_absolute_difference_in_changes_between_members_as_percent_of_their_mean_size": 18.6}, "RPBE against r²SCAN+rVV10": {"on_each_member's_sign": {"agree": 3, "disagree": 0}, "on_each_pair's_order": {"agree": 3, "disagree": 0}, "mean_difference": -0.0607, "mean_absolute_difference_as_percent_of_the_mean_size": 11.8, "mean_absolute_difference_in_changes_between_members_as_percent_of_their_mean_size": 21.3}}}, {"quantity": "barrier for exchange with a surface atom, in eV", "methods_and_checks": ["Plane-wave PAW in the DFT code. Sites and paths were searched on a learned potential that was corrected to each member's first method, and were converged in every semilocal one, while any hybrid's values are single points. In an exchange the adatom takes a surface atom's place, and that atom becomes the adatom. On flat faces, mostly of metals, r²SCAN+rVV10's barriers have a median error of 26% against 87 measurements, which misses our mark of 20%."], "members": [{"member": "Ir(100)", "r²SCAN+rVV10": 0.587, "PBEsol": 0.675, "RPBE": 0.494}, {"member": "Ir(110)", "note": "Its own record lists a doubt.", "PBEsol": 0.949, "r²SCAN+rVV10": 0.886, "RPBE": 0.809}], "agreement": {"margin": 0.02, "all methods": {"on_each_member's_sign": {"agree": 2, "disagree": 0}, "on_each_pair's_order": {"agree": 1, "disagree": 0}}, "PBEsol against r²SCAN+rVV10": {"on_each_member's_sign": {"agree": 2, "disagree": 0}, "on_each_pair's_order": {"agree": 1, "disagree": 0}, "mean_difference": 0.0755, "mean_absolute_difference_as_percent_of_the_mean_size": 10.3, "mean_absolute_difference_in_changes_between_members_as_percent_of_their_mean_size": 8.4}, "RPBE against r²SCAN+rVV10": {"on_each_member's_sign": {"agree": 2, "disagree": 0}, "on_each_pair's_order": {"agree": 1, "disagree": 0}, "mean_difference": -0.085, "mean_absolute_difference_as_percent_of_the_mean_size": 11.5, "mean_absolute_difference_in_changes_between_members_as_percent_of_their_mean_size": 5.4}}}, {"quantity": "adsorption energy, in eV", "methods_and_checks": ["Plane-wave PAW in the DFT code. Sites and paths were searched on a learned potential that was corrected to each member's first method, and were converged in every semilocal one, while any hybrid's values are single points. An adsorption energy is from the clean slab and the free atom, and is negative where the atom binds. Against 26 measured adsorption energies of metal atoms, nearly all on metals, r²SCAN+rVV10's median error is 26% (0.53 eV; always guessing the measured median gives 15%), and it binds too strongly in 21. That misses our mark of 10%."], "members": [{"member": "Ir(100)", "r²SCAN+rVV10": -7.176, "PBEsol": -7.85, "RPBE": -6.268}, {"member": "Ir(110)", "note": "Its own record lists a doubt.", "PBEsol": -8.015, "r²SCAN+rVV10": -7.165, "RPBE": -6.277}, {"member": "Ir(111)", "note": "Its own record lists a doubt.", "r²SCAN+rVV10": -5.766, "PBEsol": -6.525, "RPBE": -5.061}], "agreement": {"margin": 0.02, "all methods": {"on_each_member's_sign": {"agree": 3, "disagree": 0}, "on_each_pair's_order": {"agree": 2, "disagree": 0, "too_close_to_tell": 1}}, "PBEsol against r²SCAN+rVV10": {"on_each_member's_sign": {"agree": 3, "disagree": 0}, "on_each_pair's_order": {"agree": 2, "disagree": 0, "too_close_to_tell": 1}, "mean_difference": -0.761, "mean_absolute_difference_as_percent_of_the_mean_size": 11.4, "mean_absolute_difference_in_changes_between_members_as_percent_of_their_mean_size": 12.5}, "RPBE against r²SCAN+rVV10": {"on_each_member's_sign": {"agree": 3, "disagree": 0}, "on_each_pair's_order": {"agree": 2, "disagree": 0, "too_close_to_tell": 1}, "mean_difference": 0.834, "mean_absolute_difference_as_percent_of_the_mean_size": 12.4, "mean_absolute_difference_in_changes_between_members_as_percent_of_their_mean_size": 14.4}}}]}